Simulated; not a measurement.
{"formula": "Rb2SnBr4", "space_group": "Cmmm", "property": "electric field gradients and quadrupole couplings", "method": {"name": "r²SCAN+rVV10", "program": "dft", "known_error": "In our tests on 74 crystals, 83 quadrupole couplings of various elements lay typically 10% from the measured ones, and within 25% four times in five, though small ones can be far off."}, "notes": ["The gradients are for atoms at rest. Vzz is the tensor's principal value of largest size. A coupling is the size of eQVzz/h, for the isotope's tabulated quadrupole moment Q (Stone, IAEA, INDC(NDS)-0833, 2021). A site's number counts its element's sites in the structure's order.", "Spin–orbit coupling is left out, which can move the gradients at and beside Sn. In our tests it moved some heavy elements' by next to nothing, and Bi's in Bi₂Se₃ by over half.", "The remaining notes are on the crystal's structure and ground state.", "The gap of a halide in r²SCAN+rVV10 is typically 25 to 35% too narrow, by our tests."], "caution": "Some of these results are doubtful; see the notes after them.", "structure": {"cell": {"a": 10.026, "b": 13.468, "c": 4.494}, "sites": [["Rb", "4e", 0.25, 0.25, 0], ["Sn", "2c", 0.5, 0, 0.5], ["Br", "4g", 0.2979, 0, 0], ["Br", "4j", 0, 0.279, 0.5]], "relaxed_in": "r²SCAN+rVV10", "starting_structure": "a calculated one from the Alexandria database"}, "values": {"sites": {"Rb": {"Vzz_1e21_V_per_m2": -3.23, "asymmetry": 0.02, "isotope": "87Rb", "quadrupole_coupling_size_MHz": 10.4, "highest_NQR_line_MHz": 5.21}, "Sn": {"Vzz_1e21_V_per_m2": 2.73, "asymmetry": 0.88}, "Br1": {"Vzz_1e21_V_per_m2": -10.6, "asymmetry": 0.52, "Vzz_axis": "along b", "isotope": "79Br", "quadrupole_coupling_size_MHz": 79.4, "highest_NQR_line_MHz": 41.4}, "Br2": {"Vzz_1e21_V_per_m2": 10.8, "asymmetry": 0.36, "Vzz_axis": "along b (towards a neighbouring Sn)", "isotope": "79Br", "quadrupole_coupling_size_MHz": 80.4, "highest_NQR_line_MHz": 41.1}}}, "ground_state": {"method": "r²SCAN+rVV10", "program": "dft", "energy_above_hull_meV_per_atom": 63, "magnetic_order": "none"}, "notes_on_the_results": {"notes": ["By Löwdin's projections, Br1's p orbital along the axis of Vzz holds 1.93 electrons, and the two across it 1.79 each on average; Br2's p orbital along the axis of Vzz holds 1.79 electrons, and the two across it 1.93 each on average. These counts move charge from anions to cations, so they compare only between sites with like neighbours, and to about 0.03 electron. In our tests an imbalance of under 0.2 electron followed the gradient poorly.", "Where the asymmetry is near 1, Vzz's sign and axis say little."]}, "run_times": {"this_property": ["r²SCAN+rVV10 single point with electric field gradients (7 atoms, 144 k-points): 20 s on 4 vCPUs (Intel Xeon).", "r²SCAN+rVV10 single point (7 atoms, 144 k-points): 28 s on 4 vCPUs (Intel Xeon).", "Together these used 3.2 vCPU-minutes."]}}